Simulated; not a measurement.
{"formula": "Ca2Mn3O8", "space_group": "C2/m", "property": "dielectric response", "method": {"name": "r²SCAN+U (U = 1.7 eV on Mn) finite displacements for the vibrations and the Born charges, by forces and Berry phases, and HSE06 perturbation theory for the electronic permittivity, at 0 K, in its magnetic order", "program": "dft", "known_error": "In our tests of this method on magnetic insulators in which HSE06 gave a value, most of them with a U, the electronic permittivity was typically 5% from the measured one (12 crystals, whose mean errors reached 10%), and the static one typically 7% (15, many measured at room temperature, whose mean errors reached 21%)."}, "notes": ["Perturbation theory here doesn't take r²SCAN with spin, so the electronic permittivity is HSE06's, on the same structure.", "The indices and the reflectance, at normal incidence, hold well below the gap and above the vibrations, and the polarisability is by Clausius and Mossotti's relation. A single permittivity is a mean over directions, and the single index and the reflectance follow from the mean electronic permittivity. The principal indices are listed lowest first, and the birefringence is their spread.", "Tensors have x along a and y in the plane of a and b, and a Born tensor is that of the atom at its site's listed position, with a row for each direction of the field. An element's sites are numbered in the structure's order.", "The listed frequencies are harmonic, at Γ and transverse, with each degenerate set given once. Stability away from Γ wasn't calculated.", "The remaining notes are on the crystal's structure and ground state.", "In our tests on oxides, the gap in r²SCAN with a U missed measured ones by 0.5 eV on average, and was about as often too wide as too narrow.", "r²SCAN+U can choose the wrong magnetic order, or give one to a crystal that really has none."], "caution": "The crystal's structure or ground state is in some doubt; see the notes after the results.", "structure": {"cell": {"a": 11.021, "b": 5.841, "c": 4.947, "beta": 109.66}, "sites": [["Ca", "4i", 0.2759, 0, 0.8347], ["Mn", "2a", 0, 0, 0], ["Mn", "4h", 0, 0.2588, 0.5], ["O", "4i", 0.0964, 0, 0.4024], ["O", "4i", 0.3973, 0, 0.5419], ["O", "8j", 0.1004, 0.2223, 0.8913]], "relaxed_in": "r²SCAN+U (U = 1.7 eV on Mn)", "starting_structure": "a measured one from the Crystallography Open Database"}, "values": {"static_permittivity": 12.8, "electronic_permittivity": 4.87, "ionic_permittivity": 7.95, "refractive_index": 2.21, "principal_refractive_indices": [1.901, 2.317, 2.369], "birefringence": 0.468, "reflectance_below_the_gap": 0.141, "electronic_polarisability_Å3_per_formula_unit": 20.2, "static_permittivity_tensor": [[9.04, 0, -1.75], [0, 16.0, 0], [-1.75, 0, 13.4]], "electronic_permittivity_tensor": [[3.78, 0, -0.52], [0, 5.61, 0], [-0.52, 0, 5.2]], "born_charges_e": [{"site": "Ca", "mean": 2.66, "tensor": [[3.36, 0, 0.41], [0, 2.21, 0], [0.58, 0, 2.39]]}, {"site": "Mn1", "mean": 3.94, "tensor": [[3.02, 0, -1.82], [0, 3.68, 0], [-2.74, 0, 5.11]]}, {"site": "Mn2", "mean": 3.9, "tensor": [[1.56, 0, -0.51], [0, 5.77, 0], [-0.04, 0, 4.36]]}, {"site": "O1", "mean": -2.2, "tensor": [[-1.3, 0, 0.28], [0, -2.7, 0], [0.16, 0, -2.6]]}, {"site": "O2", "mean": -2.05, "tensor": [[-1.72, 0, 0.49], [0, -3.41, 0], [0.41, 0, -1.03]]}, {"site": "O3", "mean": -2.14, "tensor": [[-1.71, -0.61, 0.12], [-0.71, -1.86, 0.38], [0.14, 0.48, -2.84]]}], "infrared_active_frequencies_cm-1": [200, 206, 236, 276, 301, 342, 355, 393, 407, 428, 450, 483, 499, 579, 581, 606, 627, 640], "permittivity_that_each_adds": [0.19, 0.11, 0.33, 0.94, 0.81, 0.45, 0.1, 0.53, 1.49, 0.78, 0.29, 0.7, 0.51, 0.12, 0.27, 0.04, 0.06, 0.24], "other_optical_frequencies_cm-1": [201, 226, 229, 252, 276, 294, 338, 405, 411, 447, 464, 483, 497, 564, 588, 591, 653, 690], "highest_polar_longitudinal_frequency_cm-1": 740}, "ground_state": {"method": "r²SCAN+U", "program": "dft", "energy_above_hull_meV_per_atom": 0, "magnetic_order": "ferromagnetic", "kind_of_order_is_decided_in_this_method": false}, "notes_on_the_results": {"notes": ["Of the 7.95 that the ions add to the mean permittivity, 1.49 comes from the vibration at 407 cm⁻¹ (kinetic energy 74% O and 26% Mn), 0.94 from that at 276 cm⁻¹ (50% Ca, 30% Mn and 21% O) and 0.81 from that at 301 cm⁻¹ (72% Mn, 17% O and 12% Ca). The lowest vibration that adds 0.1 or more is at 200 cm⁻¹ (61% Ca, 27% Mn and 12% O), and adds 0.19. The polar vibrations' mean frequency, weighted by what each adds and taken over inverse squares, is 351 cm⁻¹.", "The lowest optical vibration's kinetic energy is 61% Ca, 27% Mn and 12% O, and the highest one's 96% O.", "The structure's symmetry forbids piezoelectricity.", "For comparison, the crystal was relaxed again and calculated wholly in PBEsol, with a U of 3.9 eV on Mn. Its volume there is 0.3% smaller. That gives a mean electronic permittivity of 5.72 and a static one of 13.0, with the lowest vibration at 194 cm⁻¹. That relaxation, and any run in PBEsol with phonons or Berry phases, count in this record's times, but not in its values.", "The remaining notes are on the crystal's structure and ground state.", "The magnetic order is undecided, since the lowest states are too close to rank with confidence.", "The gap depends on the order: in r²SCAN+U and on the same k-points, another state, with opposed spins and no net moment, has a gap that is 0.08 eV wider."]}, "run_times": {"this_property": ["r²SCAN+U finite-difference Γ-point phonons with their ground state (13 atoms, 120 k-points, spin-polarised): 6.2 min on 16 vCPUs (AMD EPYC).", "r²SCAN+U single point with Berry-phase polarisation, 24 runs (13 atoms, 150 k-points, spin-polarised): 20 to 61 s each on 16 vCPUs (AMD EPYC), summing to 16 min.", "HSE06 single point (13 atoms, 30 k-points, spin-polarised): 78 s on 16 vCPUs (AMD EPYC).", "HSE06 DFPT permittivity and Born charges with their ground state (13 atoms, 30 k-points, spin-polarised): 8.5 min on 16 vCPUs (AMD EPYC).", "PBEsol+U single point (13 atoms, 60 k-points, spin-polarised): 15 s on 4 vCPUs (AMD EPYC).", "PBEsol+U single point (13 atoms, 270 k-points, spin-polarised): 11 s on 16 vCPUs (AMD EPYC).", "PBEsol+U relaxation (13 atoms, 60 k-points, spin-polarised, 6 steps): 21 s on 16 vCPUs (AMD EPYC).", "PBEsol+U single point with band energies, 3 runs (13 atoms, 270 k-points, spin-polarised): from 13 s (bands at 117 k-points) to 16 s (bands at 60 k-points) on 16 vCPUs (AMD EPYC), summing to 42 s.", "PBEsol+U DFPT Γ-point phonons, permittivity and Born charges with their ground state (13 atoms, 120 k-points, 480-point k-mesh for the field's response in a reduced basis, spin-polarised): 7.2 min on 16 vCPUs (AMD EPYC).", "Together these used 11 vCPU-hours."]}}